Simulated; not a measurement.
{"formula": "LiTlO", "space_group": "R-3m", "property": "effective masses", "method": {"name": "r²SCAN+rVV10 without spin–orbit coupling or phonons, as the bare bands' conductivity masses, averaged over each edge's carriers at 300 K", "program": "The DFT code and BoltzTraP2 26.3.1", "known_error": "In our tests against HSE06 with spin–orbit coupling, r²SCAN's mean masses were 8% off for the electrons of 12 semiconductors and 13% off for the holes of nine, which were mostly too light."}, "notes": ["A carrier's mass is the harmonic mean over directions.", "The distance to the next band is the least at one k-point, among the states within 0.1 eV of the edge.", "Spin–orbit coupling on its heavy atoms can change the masses markedly.", "Coordinates of k are in the reciprocal axes of the conventional cell.", "The remaining notes are on the crystal's structure and ground state.", "The gap in r²SCAN+rVV10 is typically 20 to 30% too narrow, by our tests."], "values": {"electron_mass_mₑ": 0.89, "electron_masses_by_direction_mₑ": {"in the ab plane": 0.65, "along c": 3.3}, "electron_density_of_states_mass_mₑ": 3.4, "effective_density_of_conduction_states_at_300_K_per_cm3": 1.6e+20, "conduction_bottom_at": "near k = (0, 0.49, 0.11)", "distance_to_the_next_conduction_band_eV": 0.16, "hole_mass_mₑ": 1.1, "hole_masses_by_direction_mₑ": {"in the ab plane": 1.4, "along c": 0.88}, "hole_density_of_states_mass_mₑ": 5.0, "effective_density_of_valence_states_at_300_K_per_cm3": 2.8e+20, "valence_top_at": "near k = (0.29, 0.29, 0)", "distance_to_the_next_valence_band_eV": 0.51}, "structure": {"cell": {"a": 3.365, "c": 27.696}, "sites": [["Li", "6c", 0, 0, 0.1417], ["Tl", "6c", 0, 0, 0.3957], ["O", "6c", 0, 0, 0.2123]], "relaxed_in": "r²SCAN+rVV10", "starting_structure": "a calculated one from the Alexandria database"}, "ground_state": {"method": "r²SCAN+rVV10", "program": "dft", "energy_above_hull_meV_per_atom": 16, "magnetic_order": "none"}, "run_times": {"this_property": ["r²SCAN+rVV10 single point with band energies, 4 runs (6 atoms, 98 k-points): from 5 s (bands at 1 k-point) to 14 s (bands at 279 k-points) on 4 vCPUs (Intel Xeon), summing to 37 s.", "r²SCAN+rVV10 single point with band energies, 2 runs (6 atoms, 98 k-points, bands at 320 k-points): 6 to 17 s each on 16 vCPUs (Intel Xeon).", "BoltzTraP2, band interpolation and Boltzmann transport (6 atoms, 4 bands, 564 irreducible k-points): 7 s on 4 vCPUs (AMD EPYC).", "Together these used 9.1 vCPU-minutes."]}}